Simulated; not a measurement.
{"formula": "SrIrGeSi2", "space_group": "I4mm", "property": "Bader charges", "method": {"name": "r²SCAN, with Bader's analysis of the density", "program": "our DFT code", "known_error": "In our tests on over 100 crystals, our DFT code's and VASP's mean charges of an element differed by 0.01 e in the median, and by about 0.3 e at most, in perchlorates, where our DFT code's match a calculation with all the electrons."}, "notes": ["A Bader charge is not an oxidation state: in a salt it's usually smaller, and in an alloy it also counts how the atoms share the space.", "Our own script averages the atoms' charges, and gives any maximum of the density on a bond between two like atoms of a non-metal or metalloid to those atoms.", "Electrons between the atoms, as in an electride, count as an atom's unless the density has a maximum there.", "The values leave out spin–orbit coupling."], "structure": {"cell": {"a": 4.314, "c": 10.127}, "sites": [["Sr", "2a", 0, 0, 0], ["Ir", "2a", 0, 0, 0.3449], ["Ge", "2a", 0, 0, 0.5902], ["Si", "4b", 0, 0.5, 0.2449]], "relaxed_in": "r²SCAN", "starting_structure": "a calculated one from the Open Quantum Materials Database"}, "values": {"mean_charges_e": {"Sr": 1.37, "Ir": -1.99, "Ge": -0.43, "Si": 0.52}, "mean_basin_volumes_Å3": {"Sr": 17.1, "Ir": 26.1, "Ge": 20.4, "Si": 15.3}}, "ground_state": {"method": "r²SCAN", "program": "our DFT code", "energy_above_hull_meV_per_atom": 32, "magnetic_order": "none"}, "run_times": {"this_property": ["Our DFT code, r²SCAN single point with Bader charges (5 atoms, 972 k-points): 16 s on 4 vCPUs (AMD EPYC)."]}}